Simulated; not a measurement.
{"series": "CCHNC*, on the clean faces of conductors", "what_changes": "the face", "about": "These values are gathered from the members' own records, and the series may have further members that aren't given here. A pair of members is compared in the methods that have both. The methods disagree on it if two put it in opposite orders, each by more than any stated margin, and it's otherwise too close to tell if one is within that margin. Signs are counted likewise. A percentage is null where the mean size is within the margin. Agreement between methods doesn't show that they're right.", "quantities": [{"quantity": "the energy of 3 CH4(g) + NH3(g) → CCHNC* + 7 H2(g), in eV", "methods_and_checks": ["Plane-wave PAW DFT. rev-vdW-DF2 made the structures and vibrations, from starts that learned potentials proposed, and r²SCAN+rVV10, optB88-vdW and RPBE are single points on those structures. optB88-vdW is close kin to rev-vdW-DF2, so their agreement shows little, and RPBE has no dispersion, so it binds large fragments too weakly. A star marks what is adsorbed. Each fragment is alone in its cell on a clean face, where a film that grows is crowded and rough. Energies are electronic, with no zero-point energy unless they say so. Against 9 binding energies of H, O and small molecules on Ru, Rh and Ir, derived from measurements, the mean absolute error was 0.33 eV (29% of the mean size) in rev-vdW-DF2, 0.49 (43%) in r²SCAN+rVV10, 0.33 (29%) in optB88-vdW and 0.29 (25%) in RPBE. In rev-vdW-DF2, all of them were too strong. RPBE's error is mostly that of NH₃ and two alkanes, which it binds too weakly or not at all. In rev-vdW-DF2, 7 differences between them of over 0.2 eV (0.61 on average) were 25% off, and 100% had the right sign. So rev-vdW-DF2 missed our pass mark (0.2 eV and 25%, with differences under 50% off and 85% right in sign). Trends between faces are barely tested. No measured case had a halogen, a precursor or a large ligand, or was on Mo or a compound."], "members": [{"member": "CoSi(100)", "rev-vdW-DF2": 5.13, "r²SCAN+rVV10": 5.72, "optB88-vdW": 5.12, "RPBE": 6.37}, {"member": "Ni(111)", "rev-vdW-DF2": 4.68, "r²SCAN+rVV10": 5.45, "optB88-vdW": 4.69, "RPBE": 5.96}], "agreement": {"margin": 0.05, "all methods but RPBE": {"on_each_member's_sign": {"agree": 2, "disagree": 0}, "on_each_pair's_order": {"agree": 1, "disagree": 0}}, "all methods": {"on_each_member's_sign": {"agree": 2, "disagree": 0}, "on_each_pair's_order": {"agree": 1, "disagree": 0}}, "r²SCAN+rVV10 against rev-vdW-DF2": {"on_each_member's_sign": {"agree": 2, "disagree": 0}, "on_each_pair's_order": {"agree": 1, "disagree": 0}, "mean_difference": 0.68, "mean_absolute_difference_as_percent_of_the_mean_size": 13.9, "mean_absolute_difference_in_changes_between_members_as_percent_of_their_mean_size": 40.0}, "optB88-vdW against rev-vdW-DF2": {"on_each_member's_sign": {"agree": 2, "disagree": 0}, "on_each_pair's_order": {"agree": 1, "disagree": 0}, "mean_difference": 0.0, "mean_absolute_difference_as_percent_of_the_mean_size": 0.2, "mean_absolute_difference_in_changes_between_members_as_percent_of_their_mean_size": 4.4}, "RPBE against rev-vdW-DF2": {"on_each_member's_sign": {"agree": 2, "disagree": 0}, "on_each_pair's_order": {"agree": 1, "disagree": 0}, "mean_difference": 1.26, "mean_absolute_difference_as_percent_of_the_mean_size": 25.7, "mean_absolute_difference_in_changes_between_members_as_percent_of_their_mean_size": 8.9}}}]}